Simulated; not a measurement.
{"formula": "HfZr6Ti", "space_group": "Amm2", "property": "plasma frequency and Fermi velocity", "method": {"name": "r²SCAN", "program": "The DFT code and BoltzTraP2 26.3.1", "known_error": "In our tests on 28 metals, its plasma frequencies missed the measured ones by 13% in the median and were mostly too high, most of all in the magnets Fe and FeSn, at 1.7 and 2.6 times the measured."}, "notes": ["BoltzTraP2 interpolated the bands from 483 irreducible k-points. The sums over the Fermi surface are at 300 K, without spin–orbit coupling. The plasma frequency is Drude's, unscreened. All electrons are taken to have one mean free path λ, which isn't calculated. Correlations that make electrons heavier are left out."], "structure": {"cell": {"a": 5.074, "b": 6.413, "c": 11.11}, "sites": [["Hf", "2a", 0, 0, 0], ["Zr", "2b", 0.5, 0, 0.1657], ["Zr", "2b", 0.5, 0, 0.6634], ["Zr", "4d", 0, 0.2486, 0.2491], ["Zr", "4e", 0.5, 0.2462, 0.4185], ["Ti", "2a", 0, 0, 0.4996]], "relaxed_in": "r²SCAN", "starting_structure": "a calculated one from the Alexandria database"}, "values": {"plasma_frequency_eV": 3.66, "rms_fermi_velocity_1e5_m_per_s": 3.97, "resistivity_times_mean_free_path_1e-16_ohm_m2": 15.6, "lowest_plasma_frequency_eV": 3.64, "highest_plasma_frequency_eV": 3.69, "resistivity_times_mean_free_path_along_best_axis_1e-16_ohm_m2": 13.7, "resistivity_times_mean_free_path_along_worst_axis_1e-16_ohm_m2": 17.0}, "ground_state": {"method": "r²SCAN", "program": "dft", "energy_above_hull_meV_per_atom": 51, "magnetic_order": "none"}, "notes_on_the_results": {"notes": ["The plasma frequency is 3.69 eV along b, 3.65 along a and 3.64 along c, with a root mean square of 3.66. On their own k-mesh, these sums have 0.74 states per eV and atom at the Fermi level.", "The resistivity times λ is 13.7 × 10⁻¹⁶ Ω m² along a, 16.6 along b and 17.0 along c, with a harmonic mean of 15.6."]}, "run_times": {"this_property": ["r²SCAN single point with band energies (8 atoms, 252 k-points, bands at 80 k-points): 26 s on 4 vCPUs (AMD EPYC).", "r²SCAN single point with band energies, 4 runs (8 atoms, 252 k-points): from 16 s (bands at 186 k-points) to 25 s (bands at 320 k-points) on 16 vCPUs (AMD EPYC), summing to 83 s.", "BoltzTraP2, band interpolation and Boltzmann transport, 3 runs (8 atoms, 11 bands): from 4 s (80 irreducible k-points) to 5 s (483 irreducible k-points) on 4 vCPUs (AMD EPYC), summing to 14 s.", "Together these used 25 vCPU-minutes."]}}